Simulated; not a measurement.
{"material": "amorphous SiO₂/largely crystalline HfO₂ with an oxide layer of 75% Pa and 25% Ga", "family": "dipole layers between amorphous silica and largely crystalline hafnia", "design": {"dopant": "Pa", "codopant": "Ga", "share": 25}, "added_cations_1e14_per_cm2": {"Ga": 1.81, "Pa": 5.44}, "method": "Learned potentials made this structure. NEP89 quenched the two films, and PET-MAD relaxed them, and then, with every mass set to 25 u, melted the middle of the stack at 5000 K, held it at 3200 K for 4.5 ps, cooled it to 1400 K in 9 ps and then to 100 K, and relaxed it. r²SCAN at 500 eV (PAW, Γ point, dipole correction) then relaxed it for up to 12 steps, towards 0.12 eV/Å. Atoms tagged 0 stayed where the potentials put them, and those tagged 2 moved as one body. The undoped stacks' and crystalline oxides' values were calculated beforehand in the DFT code, with the same PAW files. A threshold shift is the vacuum step of a blank, which is the same stack with a layer of HfO₂, less this stack's.", "check_against_measurements": "This method missed its check: for six elements, differences between mean shifts were 0.32 V off, where 0.25 was allowed and predicting no change gives 0.44. That supports a large change's direction, and not its size. The other quantities are unchecked. No measured shift was compared for Ga. No measured shift was compared for Pa.", "limits": "There is no silicon channel, gate metal or fixed charge, and the layer was put at the interface by hand. The potentials have no explicit long-range electrostatics. PET-MAD's energies favour large dipoles more than r²SCAN's do, so it probably exaggerates differences between layers. The slab's free faces can set its gap. The melt's height is fixed by an assumed volume for each oxide, which the added thickness mostly repeats.", "note": "This is one small glass. Its step scatters from glass to glass by 0.6 to 1.2 V, depending on the layer, so only the mean of many is a prediction. A state's shares are as the DFT code divides it among the atoms, and another division would give other shares.", "zero_of_the_shifts": "The blank only adds HfO₂ to HfO₂, which should shift nothing, yet its vacuum step lies 0.26 ± 0.05 V from that of the stack with no layer, for an unknown cause. So the zero of these shifts is unsure by about that much, and those from the blank were mostly more negative than the measured ones. This layer's mean shift is negative from the blank and positive from the stack with no layer, so the calculation doesn't show which way it moves a threshold.", "threshold_shift_of_all_cells_V": {"mean": -0.136, "standard_error": 0.065, "cells": 128, "mean_from_the_stack_with_no_layer": 0.129}, "r2SCAN": {"vacuum_step_hafnia_less_silica_eV": -1.657, "slab_gap_eV": 2.984, "highest_filled_state_shares": {"O": 0.95, "Si": 0.0, "Hf": 0.05, "Pa": 0.0, "Ga": 0.0}, "lowest_empty_state_shares": {"O": 0.13, "Si": 0.0, "Hf": 0.0, "Pa": 0.86, "Ga": 0.0}, "threshold_shift_V": -0.249, "largest_force_left_eV_per_angstrom": 0.117, "dopants": {"Ga": {"effective_coordination_number": 3.93, "oxygen_bond_angstrom": 1.853, "share_of_its_oxygens_on_Si": 0.38, "share_of_its_oxygens_on_Hf": 0.38}, "Pa": {"effective_coordination_number": 5.4, "oxygen_bond_angstrom": 2.188, "share_of_its_oxygens_on_Si": 0.26, "share_of_its_oxygens_on_Hf": 0.52}}, "Si_O_Si_bridges": 42, "oxygens_on_one_Si": 12, "O_O_bonds": 0}, "structure_from_the_learned_potentials": {"cell_angstrom": [10.5, 10.5, 30.0], "elements": "O O O O O Si O Si O O O O Si O Si O Si O Si O O O O Si O Si Si Si O Si O O O Si O Si Si O Si Si O O Si O O Si O Si O O O O O O O Si Si O O O O Si O O O O O O Si O O Si O Hf O O O O Hf Hf O O Hf O O Hf O O Hf O Hf O O O O O Hf O Hf O O O O O O O Hf O O O Hf Hf Hf O O Hf O Hf Hf O O O Hf Hf Hf O O O O O O Hf Hf Hf O O Hf O O O O O O Hf O Pa O O Pa O O O O O O O O Ga O O Pa Pa O O O Pa Pa Ga O O", "tags": "00010111010101100110000000010110111000000010110111001100010111111011110112222121121122112121222212112222122121122112121222111122211211121111121211111111111111111111111111", "positions_angstrom": [[1.98, 3.914, 8.204], [7.871, 2.614, 8.321], [5.545, 5.747, 6.825], [5.203, 8.258, 10.694], [4.013, 0.08, 6.245], [1.076, 1.219, 12.45], [3.533, 5.204, 10.687], [9.131, 2.963, 13.619], [9.98, 6.447, 5.444], [8.019, 3.914, 12.836], [4.756, 4.007, 8.593], [4.996, 1.881, 13.671], [0.583, 4.335, 8.933], [7.223, 9.768, 9.653], [3.664, 8.515, 11.168], [0.914, 9.46, 9.183], [7.845, 2.907, 6.706], [10.372, 2.309, 12.754], [1.985, 0.066, 9.793], [8.814, 4.104, 6.185], [8.344, 1.584, 5.871], [6.611, 7.559, 8.503], [1.002, 4.284, 5.79], [5.262, 9.753, 6.861], [1.362, 9.98, 6.669], [8.335, 0.04, 6.393], [10.143, 5.045, 6.284], [7.752, 10.452, 11.006], [5.351, 8.254, 6.238], [7.648, 4.787, 11.499], [0.837, 10.276, 13.217], [2.798, 0.661, 8.497], [8.478, 3.98, 10.394], [8.259, 7.683, 12.603], [8.742, 10.141, 20.488], [9.176, 7.733, 6.082], [5.084, 4.227, 7.024], [10.095, 8.07, 7.379], [2.203, 3.553, 6.615], [0.196, 9.522, 7.734], [6.27, 3.27, 6.456], [4.989, 9.603, 8.448], [3.911, 2.666, 12.79], [9.394, 0.018, 7.648], [8.709, 1.204, 10.487], [4.714, 4.18, 10.281], [2.123, 1.965, 6.31], [2.165, 5.996, 11.029], [7.028, 7.466, 13.679], [3.687, 4.136, 13.53], [6.756, 10.362, 6.733], [8.835, 9.25, 5.464], [2.577, 7.498, 10.516], [5.871, 7.982, 16.447], [10.26, 2.956, 9.106], [2.582, 0.539, 6.898], [6.294, 7.138, 6.955], [3.155, 9.959, 10.716], [7.734, 7.048, 6.274], [2.877, 5.142, 16.066], [6.591, 0.589, 11.874], [4.064, 4.73, 14.991], [8.167, 6.338, 11.665], [9.684, 3.861, 14.834], [1.167, 1.031, 10.808], [10.331, 5.324, 7.886], [4.35, 2.87, 11.2], [0.961, 5.21, 10.256], [8.793, 2.592, 9.641], [2.956, 7.83, 15.34], [3.7, 4.014, 6.207], [6.007, 8.773, 9.381], [0.621, 6.929, 15.453], [1.863, 7.348, 23.029], [5.361, 0.664, 24.556], [0.113, 0.978, 22.73], [5.36, 3.472, 24.494], [7.536, 5.187, 19.954], [8.864, 2.097, 23.024], [10.164, 3.907, 16.748], [5.87, 5.21, 17.581], [1.861, 0.665, 24.552], [5.719, 6.126, 19.342], [1.931, 2.247, 20.957], [5.365, 8.725, 24.502], [5.364, 7.349, 23.033], [1.699, 6.325, 12.566], [0.281, 0.073, 19.065], [3.614, 10.013, 24.128], [8.894, 2.397, 20.802], [0.115, 10.015, 24.126], [10.013, 2.768, 18.473], [3.613, 0.979, 22.736], [8.864, 5.912, 24.554], [5.358, 5.911, 24.556], [7.117, 8.757, 22.551], [8.803, 1.01, 18.897], [0.113, 6.231, 22.734], [7.001, 3.365, 20.467], [5.407, 7.544, 20.887], [1.862, 5.911, 24.549], [3.613, 6.232, 22.734], [1.859, 3.472, 24.489], [7.112, 6.232, 22.741], [8.993, 0.678, 16.897], [3.606, 3.501, 22.539], [0.11, 4.761, 24.118], [3.793, 6.761, 18.901], [0.113, 8.752, 22.548], [0.652, 9.602, 16.103], [9.136, 6.33, 19.182], [3.609, 4.762, 24.12], [5.362, 2.097, 23.027], [4.601, 2.589, 18.446], [7.204, 7.53, 18.912], [7.114, 10.015, 24.132], [5.117, 4.555, 20.432], [1.862, 2.096, 23.02], [6.171, 3.179, 17.069], [1.866, 8.723, 24.498], [8.862, 3.473, 24.493], [0.108, 3.503, 22.535], [10.472, 8.942, 20.367], [2.839, 3.11, 17.224], [0.308, 3.318, 20.256], [2.302, 3.781, 19.046], [7.111, 3.506, 22.541], [7.113, 0.982, 22.742], [8.865, 8.724, 24.506], [8.887, 7.634, 20.862], [8.512, 8.161, 16.08], [7.111, 4.762, 24.125], [3.747, 3.076, 20.337], [3.546, 8.312, 20.145], [0.763, 5.352, 17.603], [8.868, 0.666, 24.553], [7.032, 9.006, 20.255], [4.897, 9.772, 19.746], [7.055, 10.344, 18.674], [10.353, 5.162, 20.189], [1.746, 7.952, 20.89], [3.622, 8.755, 22.546], [6.867, 9.988, 14.546], [8.864, 7.351, 23.034], [5.438, 2.064, 20.934], [1.312, 8.045, 13.844], [1.183, 2.775, 16.306], [7.181, 4.162, 15.652], [9.068, 9.899, 15.331], [9.657, 7.846, 13.452], [3.635, 8.47, 12.802], [2.641, 8.958, 18.302], [6.113, 4.764, 10.929], [5.137, 5.938, 14.856], [8.303, 1.641, 14.146], [8.324, 9.133, 11.824], [2.84, 1.036, 17.544], [1.452, 10.311, 17.619], [6.118, 1.246, 16.542], [10.469, 7.797, 18.723], [7.171, 6.208, 15.966], [1.942, 6.956, 17.104], [8.723, 5.51, 17.34], [7.37, 2.592, 18.633], [4.286, 10.029, 15.701], [4.96, 0.044, 17.662], [5.129, 8.54, 14.568], [6.595, 1.1, 13.606], [4.474, 3.399, 15.907], [2.49, 1.892, 12.87]]}, "structure_after_r2SCAN": {"cell_angstrom": [10.5, 10.5, 30.0], "elements": "O O O O O Si O Si O O O O Si O Si O Si O Si O O O O Si O Si Si Si O Si O O O Si O Si Si O Si Si O O Si O O Si O Si O O O O O O O Si Si O O O O Si O O O O O O Si O O Si O Hf O O O O Hf Hf O O Hf O O Hf O O Hf O Hf O O O O O Hf O Hf O O O O O O O Hf O O O Hf Hf Hf O O Hf O Hf Hf O O O Hf Hf Hf O O O O O O Hf Hf Hf O O Hf O O O O O O Hf O Pa O O Pa O O O O O O O O Ga O O Pa Pa O O O Pa Pa Ga O O", "tags": "00010111010101100110000000010110111000000010110111001100010111111011110112222121121122112121222212112222122121122112121222111122211211121111121211111111111111111111111111", "positions_angstrom": [[1.98, 3.914, 8.204], [7.871, 2.614, 8.321], [5.545, 5.747, 6.825], [5.21, 8.294, 10.691], [4.013, 0.08, 6.245], [1.025, 1.266, 12.345], [3.53, 5.237, 10.65], [9.09, 2.996, 13.432], [9.98, 6.447, 5.444], [7.999, 3.963, 12.675], [4.756, 4.007, 8.593], [4.952, 1.931, 13.569], [0.583, 4.335, 8.933], [7.265, 9.753, 9.627], [3.649, 8.534, 11.09], [0.914, 9.46, 9.183], [7.845, 2.907, 6.706], [10.34, 2.379, 12.578], [1.97, 0.083, 9.765], [8.814, 4.104, 6.185], [8.344, 1.584, 5.871], [6.611, 7.559, 8.503], [1.002, 4.284, 5.79], [5.262, 9.753, 6.861], [1.362, 9.98, 6.669], [8.335, 0.04, 6.393], [10.143, 5.045, 6.284], [7.712, 10.509, 10.968], [5.351, 8.254, 6.238], [7.632, 4.872, 11.371], [0.713, 10.334, 13.101], [2.798, 0.661, 8.497], [8.468, 4.099, 10.257], [8.308, 7.725, 12.509], [8.845, 10.071, 20.148], [9.176, 7.733, 6.082], [5.084, 4.227, 7.024], [10.095, 8.07, 7.379], [2.203, 3.553, 6.615], [0.196, 9.522, 7.734], [6.27, 3.27, 6.456], [4.989, 9.603, 8.448], [3.86, 2.685, 12.68], [9.394, 0.018, 7.648], [8.65, 1.286, 10.514], [4.699, 4.206, 10.24], [2.123, 1.965, 6.31], [2.168, 6.028, 10.966], [7.153, 7.439, 13.644], [3.636, 4.18, 13.365], [6.756, 10.362, 6.733], [8.835, 9.25, 5.464], [2.595, 7.514, 10.405], [5.929, 7.915, 16.205], [10.26, 2.956, 9.106], [2.582, 0.539, 6.898], [6.294, 7.138, 6.955], [3.13, 9.99, 10.711], [7.734, 7.048, 6.274], [2.967, 5.214, 15.893], [6.481, 0.587, 11.777], [4.109, 4.818, 14.774], [8.167, 6.424, 11.528], [9.683, 3.868, 14.637], [1.138, 1.075, 10.721], [10.331, 5.324, 7.886], [4.32, 2.876, 11.11], [0.95, 5.222, 10.249], [8.784, 2.647, 9.627], [3.0, 7.854, 15.212], [3.7, 4.014, 6.207], [6.023, 8.783, 9.366], [0.71, 6.932, 15.332], [1.997, 7.281, 22.695], [5.495, 0.598, 24.223], [0.247, 0.912, 22.397], [5.494, 3.406, 24.161], [7.631, 5.18, 19.674], [8.998, 2.031, 22.69], [10.258, 3.851, 16.512], [6.017, 5.252, 17.274], [1.995, 0.599, 24.218], [5.824, 6.107, 19.051], [2.063, 2.139, 20.629], [5.498, 8.659, 24.169], [5.498, 7.282, 22.7], [1.711, 6.405, 12.491], [0.349, 0.008, 18.723], [3.748, 9.947, 23.794], [9.011, 2.332, 20.468], [0.249, 9.949, 23.793], [10.185, 2.68, 18.19], [3.746, 0.913, 22.403], [8.997, 5.846, 24.22], [5.492, 5.845, 24.223], [7.251, 8.69, 22.218], [8.912, 0.978, 18.59], [0.247, 6.165, 22.401], [7.132, 3.335, 20.14], [5.53, 7.516, 20.561], [1.995, 5.845, 24.216], [3.746, 6.166, 22.4], [1.993, 3.406, 24.156], [7.246, 6.166, 22.408], [9.106, 0.741, 16.576], [3.74, 3.435, 22.206], [0.244, 4.695, 23.785], [3.867, 6.738, 18.62], [0.246, 8.686, 22.215], [0.701, 9.591, 15.777], [9.254, 6.262, 18.911], [3.743, 4.695, 23.787], [5.496, 2.031, 22.694], [4.714, 2.501, 18.12], [7.333, 7.502, 18.582], [7.248, 9.948, 23.799], [5.233, 4.491, 20.069], [1.996, 2.03, 22.687], [6.313, 3.247, 16.719], [2.0, 8.657, 24.164], [8.996, 3.407, 24.159], [0.242, 3.436, 22.202], [10.591, 8.886, 20.049], [2.92, 3.151, 16.956], [0.448, 3.255, 19.962], [2.436, 3.77, 18.807], [7.245, 3.44, 22.208], [7.247, 0.916, 22.409], [8.998, 8.658, 24.172], [9.043, 7.576, 20.538], [8.579, 8.246, 15.905], [7.245, 4.696, 23.792], [3.873, 3.007, 20.047], [3.658, 8.31, 19.85], [0.875, 5.258, 17.374], [9.002, 0.6, 24.22], [7.118, 8.99, 19.906], [5.038, 9.758, 19.466], [7.147, 10.366, 18.345], [10.436, 5.082, 19.915], [1.864, 7.888, 20.57], [3.756, 8.689, 22.213], [6.86, 9.959, 14.376], [8.998, 7.285, 22.7], [5.586, 2.013, 20.596], [1.35, 8.107, 13.76], [1.319, 2.836, 15.96], [7.222, 4.258, 15.297], [9.048, 9.961, 15.019], [9.725, 7.864, 13.326], [3.565, 8.486, 12.73], [2.713, 8.999, 18.08], [6.081, 4.824, 10.891], [5.148, 6.039, 14.565], [8.27, 1.654, 13.936], [8.318, 9.229, 11.846], [2.858, 1.084, 17.271], [1.532, 10.306, 17.283], [6.191, 1.324, 16.204], [10.64, 7.703, 18.412], [7.341, 6.287, 15.737], [1.997, 6.932, 16.99], [8.84, 5.452, 17.068], [7.514, 2.635, 18.282], [4.365, 10.006, 15.603], [5.04, 0.231, 17.461], [5.073, 8.458, 14.44], [6.515, 1.096, 13.521], [4.564, 3.5, 15.679], [2.448, 1.899, 12.793]]}, "run_times": ["melt and quench of 2 cells with the learned potential PET-MAD, 64 runs (170 atoms): 2,707 to 6,638 s each on 4 vCPUs (AMD EPYC, Intel Xeon).", "r²SCAN relaxation, 128 runs (170 atoms): 291 to 1,567 s each on 16 vCPUs (AMD EPYC, Intel Xeon).", "HSE06 single point, 4 runs (170 atoms): 476 to 1,054 s each on 16 vCPUs (AMD EPYC, Intel Xeon)."]}